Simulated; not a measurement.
{"formula": "BaAg2SbSe4", "space_group": "I222", "property": "electric field gradients and quadrupole couplings", "method": {"name": "r²SCAN+rVV10", "program": "dft", "known_error": "In our tests on 74 crystals, none a known magnet or with a U, 83 quadrupole couplings lay typically 10% from the measured ones, but small ones can be far off, and in four salts with nearly degenerate d orbitals Fe's Mössbauer splittings were mostly 1.6 to 3 times too large."}, "notes": ["The gradients are for atoms at rest. Vzz is the tensor's principal value of largest size. A coupling is the size of eQVzz/h, for the isotope's tabulated quadrupole moment Q (Stone, IAEA, INDC(NDS)-0833, 2021).", "Spin–orbit coupling is left out, which can move the gradients at and beside Sb. In our tests it moved some heavy elements' by next to nothing, and Bi's in Bi₂Se₃ by over half.", "The gradients are those of the magnetic state, whose order, uneven filling of the orbitals or slight distortion can give a site a gradient or an asymmetry that the structure's symmetry forbids. Where it makes a site's atoms differ, the largest is given. An NQR line leaves out the hyperfine field of that order, which would split it."], "caution": "Some of these results are doubtful; see the notes after them.", "structure": {"cell": {"a": 7.129, "b": 7.543, "c": 8.376}, "sites": [["Ag", "4i", 0, 0, 0.322], ["Ba", "2b", 0.5, 0, 0], ["Sb", "2d", 0, 0.5, 0], ["Se", "8k", 0.2116, 0.2961, 0.1823]], "relaxed_in": "r²SCAN+rVV10", "starting_structure": "a calculated one from the Alexandria database"}, "values": {"sites": {"Ag": {"Vzz_1e21_V_per_m2": -13.2, "asymmetry": 0.43}, "Ba": {"Vzz_1e21_V_per_m2": -2.17, "asymmetry": 0.74, "isotope": "137Ba", "quadrupole_coupling_size_MHz": 12.4, "highest_NQR_line_MHz": 6.74}, "Sb": {"Vzz_1e21_V_per_m2": -0.76, "asymmetry": 0.44, "Vzz_axis": "along b", "isotope": "121Sb", "quadrupole_coupling_size_MHz": 9.94, "highest_NQR_line_MHz": 2.88}, "Se": {"Vzz_1e21_V_per_m2": 26.5, "asymmetry": 0.83}}}, "ground_state": {"method": "r²SCAN+rVV10", "program": "dft", "energy_above_hull_meV_per_atom": 91, "magnetic_order": "antiferromagnetic", "kind_of_order_is_decided_in_this_method": false}, "notes_on_the_results": {"notes": ["By Löwdin's projections, Sb's p orbital along the axis of Vzz holds 0.84 electrons, and the two across it 0.83 each on average. These counts move charge from anions to cations, so they compare only between sites with like neighbours, and to about 0.03 electron. In our tests an imbalance of under 0.2 electron followed the gradient poorly.", "At Ag, Ba and Se, a coarser mesh of k-points may change the gradient by up to a quarter, or by 0.04 × 10²¹ V/m² where it is small.", "Where the asymmetry is near 1, Vzz's sign and axis say little.", "The remaining notes are on the crystal's structure and ground state.", "The magnetic order is undecided, since the lowest states are too close to rank with confidence. DFT often gives a metal weak moments that the real one lacks, so this one's may not be real.", "In its magnetic order, a distortion strains the crystal by up to 0.3%, which is averaged out in the structure that is given."]}, "run_times": {"this_property": ["r²SCAN+rVV10 single point with electric field gradients, 2 runs (16 atoms, spin-polarised): 81 s (192 k-points) and 4.1 min (432 k-points) on 16 vCPUs.", "r²SCAN+rVV10 single point (16 atoms, 192 k-points, spin-polarised): 3.0 min on 16 vCPUs (Intel Xeon).", "Together these used 2.3 vCPU-hours."]}}